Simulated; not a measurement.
{"series": "WO2Cl2* → WO2Cl* + Cl* on tetragonal WSi₂(112)", "what_changes": "the layer that covers the face", "about": "These values are gathered from the members' own records, and the series may have further members that aren't given here. A pair of members is compared in the methods that have both. The methods disagree on it if two put it in opposite orders, each by more than any stated margin, and it's otherwise too close to tell if one is within that margin. Signs are counted likewise. A percentage is null where the mean size is within the margin. Agreement between methods doesn't show that they're right.", "quantities": [{"quantity": "the top above the free molecule, in eV", "methods_and_checks": ["Plane-wave PAW DFT. rev-vdW-DF2 made the structures and vibrations, from starts that learned potentials proposed, and r²SCAN+rVV10, optB88-vdW and RPBE are single points on those structures. optB88-vdW is close kin to rev-vdW-DF2, so their agreement shows little. RPBE has no dispersion, so it binds large fragments too weakly, to the slab and to each other. A star marks what is adsorbed. Energies are electronic, with no zero-point energy unless they say so. PET-MAD ran with D3 dispersion. A covered cell keeps its whole layer, and no barrier to getting through that is counted. Against 15 barriers of small molecules on Ru, Rh, Ir and NiAl, derived from measurements (three are those of functionals that match molecular beams, one of them RPBE), the mean absolute error was 0.41 eV (46% of the mean size) in rev-vdW-DF2, 0.50 (55%) in r²SCAN+rVV10, 0.35 (39%) in optB88-vdW and 0.16 (18%) in RPBE. On average rev-vdW-DF2 put the 7 from the gas 0.56 eV (77%) too low, the 5 splittings on the surface 0.29 eV (31%) too low and the 3 recombinations 0.28 eV (22%) too high. In rev-vdW-DF2, 29 differences between them of over 0.2 eV (0.87 on average) were 58% off, and 86% had the right sign. So rev-vdW-DF2 missed our pass mark (0.2 eV and 25%, with differences under 50% off and 85% right in sign). RPBE met it. Trends between faces are barely tested. No measured case had a halogen, a precursor or a large ligand, or was on Mo or a silicide. That check is of clean faces. Among spectators only two values were checked, water's binding among O on Ru and CO's barrier to burning among O on Rh (with 0.44 of a layer, against the measured 0.5), and the mean absolute error was 0.18 eV (20% of the mean size) in rev-vdW-DF2, 0.33 (37%) in r²SCAN+rVV10, 0.18 (21%) in optB88-vdW and 0.27 (30%) in RPBE. These are too few for a pass."], "members": [{"member": "none", "r²SCAN+rVV10": -2.54, "optB88-vdW": -2.23, "RPBE": -0.98}, {"member": "N(CH3)2*, 5 in the cell, or 4.0 a nm²", "note": "Its own record lists doubts. ", "rev-vdW-DF2": -0.69, "r²SCAN+rVV10": -1.16, "optB88-vdW": -0.82, "RPBE": 2.01}, {"member": "CH3*, 6 in the cell, or 4.8 a nm²", "note": "Its own record lists doubts. ", "rev-vdW-DF2": 0.06, "r²SCAN+rVV10": -0.03, "optB88-vdW": -0.21, "RPBE": 2.17}, {"member": "I*, 7 in the cell, or 5.6 a nm²", "note": "Its own record lists doubts. ", "r²SCAN+rVV10": -1.14, "optB88-vdW": -0.71, "RPBE": 1.99}, {"member": "H*, 9 in the cell, or 7.2 a nm²", "note": "Its own record lists doubts. ", "rev-vdW-DF2": -1.93, "r²SCAN+rVV10": -2.32, "optB88-vdW": -1.92, "RPBE": -0.51}, {"member": "Cl*, 10 in the cell, or 8.0 a nm²", "note": "Its own record lists doubts. ", "r²SCAN+rVV10": -0.97, "optB88-vdW": -0.47, "RPBE": 2.35}, {"member": "O*, 15 in the cell, or 12.1 a nm²", "note": "Its own record lists doubts. ", "rev-vdW-DF2": 0.04, "r²SCAN+rVV10": -0.66, "optB88-vdW": -0.13, "RPBE": 2.16}, {"member": "O*, 16 in the cell, or 12.9 a nm²", "note": "Its own record lists doubts.", "rev-vdW-DF2": 0.03, "r²SCAN+rVV10": -0.21, "optB88-vdW": -0.28, "RPBE": 1.44}, {"member": "Si*, 18 in the cell, or 14.5 a nm²", "note": "Its own record lists doubts.", "rev-vdW-DF2": -1.89, "r²SCAN+rVV10": -2.34, "optB88-vdW": -1.94, "RPBE": -0.35}, {"member": "W*, 23 in the cell, or 18.5 a nm²", "note": "Its own record lists doubts.", "rev-vdW-DF2": -7.42, "r²SCAN+rVV10": -8.13, "optB88-vdW": -7.47, "RPBE": -6.06}]}]}